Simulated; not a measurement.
{"formula": "La2Ni4ZnSb3", "space_group": "P-4m2", "property": "electric field gradients and quadrupole couplings", "method": {"name": "r²SCAN", "program": "our DFT code", "known_error": "In our tests on 74 crystals, 83 quadrupole couplings of various elements lay typically 10% from the measured ones, and within 25% four times in five, though small ones can be far off."}, "notes": ["The gradients are for atoms at rest. Vzz is the tensor's principal value of largest size. A coupling is the size of eQVzz/h, for the isotope's tabulated quadrupole moment Q (Stone, IAEA, INDC(NDS)-0833, 2021). A site's number counts its element's sites in the structure's order.", "Spin–orbit coupling is left out, which can move the gradients at and beside Sb. In our tests it moved some heavy elements' by next to nothing, and Bi's in Bi₂Se₃ by over half."], "caution": "Some of these results are doubtful; see the notes after them.", "structure": {"cell": {"a": 4.38, "c": 10.076}, "sites": [["La", "2g", 0, 0.5, 0.2453], ["Ni", "1a", 0, 0, 0], ["Ni", "1b", 0.5, 0.5, 0], ["Ni", "2g", 0, 0.5, 0.6203], ["Zn", "1c", 0.5, 0.5, 0.5], ["Sb", "1d", 0, 0, 0.5], ["Sb", "2g", 0, 0.5, 0.87]], "relaxed_in": "r²SCAN", "starting_structure": "a calculated one from the Alexandria database"}, "values": {"sites": {"La": {"Vzz_1e21_V_per_m2": -2.71, "asymmetry": 0.91, "isotope": "139La", "quadrupole_coupling_size_MHz": 13.5, "highest_NQR_line_MHz": 2.63}, "Ni1": {"Vzz_1e21_V_per_m2": 1.01, "asymmetry": 0.0, "isotope": "61Ni", "quadrupole_coupling_size_MHz": 3.95, "highest_NQR_line_MHz": 1.97}, "Ni2": {"Vzz_1e21_V_per_m2": -0.15, "asymmetry": 0.0, "isotope": "61Ni", "quadrupole_coupling_size_MHz": 0.574, "highest_NQR_line_MHz": 0.287}, "Ni3": {"Vzz_1e21_V_per_m2": 1.61, "asymmetry": 0.66, "isotope": "61Ni", "quadrupole_coupling_size_MHz": 6.32, "highest_NQR_line_MHz": 3.38}, "Zn": {"Vzz_1e21_V_per_m2": -0.71, "asymmetry": 0.0, "isotope": "67Zn", "quadrupole_coupling_size_MHz": 2.11, "highest_NQR_line_MHz": 0.633}, "Sb1": {"Vzz_1e21_V_per_m2": -10.6, "asymmetry": 0.0, "Vzz_axis": "along c", "isotope": "121Sb", "quadrupole_coupling_size_MHz": 139, "highest_NQR_line_MHz": 41.7}, "Sb2": {"Vzz_1e21_V_per_m2": 3.6, "asymmetry": 0.74, "Vzz_axis": "along c (towards a neighbouring Ni)", "isotope": "121Sb", "quadrupole_coupling_size_MHz": 47.2, "highest_NQR_line_MHz": 13.0}}}, "ground_state": {"method": "r²SCAN", "program": "our DFT code", "energy_above_hull_meV_per_atom": 18, "magnetic_order": "none"}, "notes_on_the_results": {"notes": ["By Löwdin's projections, Sb1's p orbital along the axis of Vzz holds 1.29 electrons, and the two across it 1.29 each on average; Sb2's p orbital along the axis of Vzz holds 1.24 electrons, and the two across it 1.27 each on average. These counts move charge from anions to cations, so they compare only between sites with like neighbours, and to about 0.03 electron. In our tests an imbalance of under 0.2 electron followed the gradient poorly.", "The gradient at Ni1, Ni2 and Ni3 is less sure than the known error says. In our repeats of gradients over 0.3 × 10²¹ V/m² that passed our other checks, our DFT code's and VASP's sizes differed by over a quarter at 17 of 48 sites of Ni and 12 of 44 of Ir, against 4% of all others.", "At La, Ni1, Ni2, Ni3 and Zn, a coarser mesh of k-points may change the gradient by up to a quarter, or by 0.04 × 10²¹ V/m² where it is small.", "Where the asymmetry is near 1, Vzz's sign and axis say little."]}, "run_times": {"this_property": ["Our DFT code, r²SCAN single point with electric field gradients (10 atoms, 2,028 k-points): 50 s on 16 vCPUs (AMD EPYC).", "Our DFT code, r²SCAN single point with electric field gradients (10 atoms, 968 k-points): 71 s on 4 vCPUs (AMD EPYC).", "Our DFT code, r²SCAN single point (10 atoms, 486 k-points): 64 s on 4 vCPUs (AMD EPYC).", "Together these used 22 vCPU-minutes."]}}